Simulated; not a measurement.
{"formula": "KIO3", "space_group": "R3m", "property": "relaxed structure and ground state", "method": {"name": "r²SCAN0", "program": "dft", "in_general": "The crystal is relaxed with density functional theory in a plane-wave PAW code, using r²SCAN0, a hybrid of r²SCAN with a quarter of exact exchange, with spin. DFT starts from a learned potential's guess (PET-MAD or PET-OMat) where that lies near the starting structure, and from the starting structure too where the guess goes far. A few collinear magnetic orders are tried wherever a moment survives, and the relaxation keeps the starting symmetry unless such an order lowers it. All this is at 0 K, for perfectly ordered crystals, without zero-point energy, spin–orbit coupling, a Hubbard U or long-range dispersion forces. Here r²SCAN relaxes each crystal first and searches its magnetic orders. r²SCAN0 then relaxes it again on a coarser k-mesh, and its energy is corrected to the usual mesh by the change that r²SCAN shows between the two. In HSE06, where we tested it, that leaves an error of about 2 meV per atom in an insulator, and up to 20 in a metal. Where both functionals give a crystal no moments and a gap of over 0.15 eV, and r²SCAN shows that the coarser mesh displaces its structure, that is corrected in the same way.", "caveats": ["At room temperature the crystal is triclinic, so a measurement may be of that form and not of this one."]}, "values": {"volume_Å3_per_atom": 17.65, "density_g_per_cm3": 4.03, "formation_energy_eV_per_atom": -0.902, "band_gap_eV": 4.9, "least_direct_gap_eV": 4.9, "magnetic_order": "none"}, "structure": {"cell": {"a": 6.257, "c": 7.808}, "sites": [["K", "3a", 0, 0, 0], ["I", "3a", 0, 0, 0.5046], ["O", "9b", 0.1458, 0.8542, 0.3955]], "relaxed_in": "r²SCAN0", "starting_structure": "a calculated one from the Materials Project", "before_relaxation": {"space_group": "R3m", "cell": {"a": 6.203, "c": 7.864}, "sites": [["K", "3a", 0, 0, 0], ["I", "3a", 0, 0, 0.4985], ["O", "9b", 0.1488, 0.8512, 0.3883]]}}, "notes_on_the_results": {"notes": ["Relaxed KIO₃: space group R3m, 5 atoms in the primitive cell, 17.65 Å³ per atom, 4.03 g/cm³", "Neighbours: K has 12 O (3 at 2.93, 6 at 3.17 and 3 at 3.47 Å) [KO₁₂ cuboctahedron]. I has 3 O at 1.79 Å [IO₃ trigonal pyramid]. O has 1 I at 1.79 Å and 4 K (1 at 2.93, 2 at 3.17 and 1 at 3.47 Å). The shortest K–I distance is 3.83 Å.", "Formation energy: −0.902 eV per atom, from bcc K (space group Im-3m), solid I₂ (space group Cmce) and O₂ molecules.", "Magnetism: no moments.", "r²SCAN had relaxed the crystal to 17.87 Å³ per atom.", "Band gap (r²SCAN0): 4.90 eV, direct, at the zone-boundary point k = (0, 0, 1.5). On this structure r²SCAN's gap is 3.22 eV, and direct. Here k is in the reciprocal axes of the conventional cell."]}, "run_times": {"this_calculation": ["r²SCAN single point, 4 runs (5 atoms): from 3 s (32 k-points) to 8 s (500 k-points) on 4 vCPUs, summing to 21 s.", "r²SCAN relaxation (5 atoms, 108 k-points, 8 steps): 11 s on 4 vCPUs (AMD EPYC).", "r²SCAN0 relaxation (5 atoms, 32 k-points, 7 steps): 37 s on 16 vCPUs (Intel Xeon).", "r²SCAN single point with band energies, 2 runs (5 atoms, 108 k-points): 2 s (bands at 3 k-points) and 6 s (bands at 102 k-points) on 4 vCPUs (AMD EPYC).", "r²SCAN0 single point (5 atoms, 54 k-points): 8 s on 16 vCPUs (Intel Xeon).", "Together these used 15 vCPU-minutes."]}}